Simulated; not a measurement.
{"series": "Ti through monolayer 1H-MoS₂ with one S vacancy in the upper face, under biaxial tension", "what_changes": "the strain", "about": "These values are gathered from the members' own records, and the series may have further members that aren't given here. A pair of members is compared in the methods that have both. The methods disagree on it if two put it in opposite orders, each by more than any stated margin, and it's otherwise too close to tell if one is within that margin. Signs are counted likewise. A percentage is null where the mean size is within the margin. Agreement between methods doesn't show that they're right.", "quantities": [{"quantity": "the barrier for one neutral atom to pass through, from where it lands on the upper face (0 where it falls into the opening; a low one can hide a deep trap, as it leaves out the energy to get away), in eV", "methods_and_checks": ["Plane-wave PAW DFT in our DFT code, on a neutral, free-standing sheet. r²SCAN+rVV10 (in TaS₂ and NbS₂, rev-vdW-DF2) relaxed the minima and paths, which the learned potential PET-MAD-S 1.6 proposed, and the other functionals are single points at its structures. The barriers are unchecked, as we found no measured one for a metal's passage through a known opening. Against related measurements, mostly on supported sheets or bulk crystals, r²SCAN+rVV10 missed two of our marks. Taking a top under the free atom's energy plus 0.3 eV as passable, it gave 4 of 5 reported outcomes (3 of them inferred with DFT's help), but not the only one that was blocked, Au at bilayer silica. For K on graphene it gave a binding 46% (0.46 eV) stronger, and a height just over 7% lower, than those on graphite, against marks of 25% and 7%. It met our marks on 6 bond lengths in graphene's holes (1.2% off on average; 4 are EXAFS fits of N-doped carbon powders) and on adatoms' sites and magnetism (5 of 6 right, but not Co's site). The search can miss a lower path or minimum. A second one, with other random starts and twice the effort, moved 5 of 58 random cases' barriers by over 0.1 eV: one down by 0.4 eV (53%), and four up by 8 to 14%. Another learned potential led DFT to a barrier over 0.1 eV lower in 2 of 27 (by 4 to 5%), and to such a deeper minimum in 1 of 28 (by 7% of its binding). Cells about twice as large moved 10 barriers by 0.05 eV on average (1.5% of their mean, but 45% of the smallest), and their binding energies by up to 7%, though the cases that depend most on the k-mesh weren't among them. In 4 cases VASP, on the same structures, differed by up to 0.02 eV in the barrier (at most 8%) and up to 0.13 eV in the binding energy (29% of that one)."], "members": [{"member": "0%", "note": "In r²SCAN+rVV10 the cell's moment is 0 μB at the upper landing and 2 at the top, so the barrier assumes that the spin changes freely on the way. The top is a crossing of two electronic states, and not a smooth saddle. Other functionals would put that crossing elsewhere, so their single points there are probably too low.", "r²SCAN+rVV10": 4.83, "HSE06+rVV10": 4.68, "rev-vdW-DF2": 4.77, "RPBE": 4.93}, {"member": "2%", "note": "In r²SCAN+rVV10 the cell's moment is 0 μB at the upper landing and 2 at the top, so the barrier assumes that the spin changes freely on the way.", "r²SCAN+rVV10": 3.72, "HSE06+rVV10": 3.49, "rev-vdW-DF2": 3.73, "RPBE": 3.91}, {"member": "4%", "r²SCAN+rVV10": 2.74, "HSE06+rVV10": 2.47, "rev-vdW-DF2": 2.83, "RPBE": 2.94}, {"member": "6%", "note": "From above the atom can stop at a height of 1.2 Å, but a way that never rises more than 0.1 eV above that leads on to a minimum that is 0.06 eV lower, in r²SCAN+rVV10 on the coarser k-mesh, if the spin changes freely. So that minimum is taken as the landing. In r²SCAN+rVV10 the cell's moment is 0 μB at the upper landing and 2 at the top, so the barrier assumes that the spin changes freely on the way. In r²SCAN+rVV10 the opening holds the atom 2.0 eV more tightly than the perfect sheet does, so getting away costs more than passing.", "r²SCAN+rVV10": 0.93, "HSE06+rVV10": 0.59, "rev-vdW-DF2": 1.21, "RPBE": 1.26}], "agreement": {"margin": 0.1, "all methods": {"on_each_member's_sign": {"agree": 4, "disagree": 0}, "on_each_pair's_order": {"agree": 6, "disagree": 0}}, "HSE06+rVV10 against r²SCAN+rVV10": {"on_each_member's_sign": {"agree": 4, "disagree": 0}, "on_each_pair's_order": {"agree": 6, "disagree": 0}, "mean_difference": -0.248, "mean_absolute_difference_as_percent_of_the_mean_size": 8.1, "mean_absolute_difference_in_changes_between_members_as_percent_of_their_mean_size": 4.8}, "rev-vdW-DF2 against r²SCAN+rVV10": {"on_each_member's_sign": {"agree": 4, "disagree": 0}, "on_each_pair's_order": {"agree": 6, "disagree": 0}, "mean_difference": 0.08, "mean_absolute_difference_as_percent_of_the_mean_size": 3.6, "mean_absolute_difference_in_changes_between_members_as_percent_of_their_mean_size": 8.7}, "RPBE against r²SCAN+rVV10": {"on_each_member's_sign": {"agree": 4, "disagree": 0}, "on_each_pair's_order": {"agree": 6, "disagree": 0}, "mean_difference": 0.205, "mean_absolute_difference_as_percent_of_the_mean_size": 6.7, "mean_absolute_difference_in_changes_between_members_as_percent_of_their_mean_size": 5.5}}}, {"quantity": "the atom's binding energy in the deepest minimum that was found at the opening with the sheet's atoms in their places, from the free atom (positive where it binds), in eV", "methods_and_checks": ["Plane-wave PAW DFT in our DFT code, on a neutral, free-standing sheet. r²SCAN+rVV10 (in TaS₂ and NbS₂, rev-vdW-DF2) relaxed the minima and paths, which the learned potential PET-MAD-S 1.6 proposed, and the other functionals are single points at its structures. The barriers are unchecked, as we found no measured one for a metal's passage through a known opening. Against related measurements, mostly on supported sheets or bulk crystals, r²SCAN+rVV10 missed two of our marks. Taking a top under the free atom's energy plus 0.3 eV as passable, it gave 4 of 5 reported outcomes (3 of them inferred with DFT's help), but not the only one that was blocked, Au at bilayer silica. For K on graphene it gave a binding 46% (0.46 eV) stronger, and a height just over 7% lower, than those on graphite, against marks of 25% and 7%. It met our marks on 6 bond lengths in graphene's holes (1.2% off on average; 4 are EXAFS fits of N-doped carbon powders) and on adatoms' sites and magnetism (5 of 6 right, but not Co's site). The search can miss a lower path or minimum. A second one, with other random starts and twice the effort, moved 5 of 58 random cases' barriers by over 0.1 eV: one down by 0.4 eV (53%), and four up by 8 to 14%. Another learned potential led DFT to a barrier over 0.1 eV lower in 2 of 27 (by 4 to 5%), and to such a deeper minimum in 1 of 28 (by 7% of its binding). Cells about twice as large moved 10 barriers by 0.05 eV on average (1.5% of their mean, but 45% of the smallest), and their binding energies by up to 7%, though the cases that depend most on the k-mesh weren't among them. In 4 cases VASP, on the same structures, differed by up to 0.02 eV in the barrier (at most 8%) and up to 0.13 eV in the binding energy (29% of that one)."], "members": [{"member": "0%", "note": "The top is a crossing of two electronic states, and not a smooth saddle. Other functionals would put that crossing elsewhere, so their single points there are probably too low.", "r²SCAN+rVV10": 5.18, "HSE06+rVV10": 5.13, "rev-vdW-DF2": 5.57, "RPBE": 4.8}, {"member": "2%", "r²SCAN+rVV10": 5.31, "HSE06+rVV10": 5.28, "rev-vdW-DF2": 5.67, "RPBE": 4.92}, {"member": "4%", "r²SCAN+rVV10": 5.43, "HSE06+rVV10": 5.43, "rev-vdW-DF2": 5.78, "RPBE": 5.04}, {"member": "6%", "r²SCAN+rVV10": 5.45, "HSE06+rVV10": 5.16, "rev-vdW-DF2": 6.15, "RPBE": 5.37}], "agreement": {"margin": 0.1, "all methods": {"on_each_member's_sign": {"agree": 4, "disagree": 0}, "on_each_pair's_order": {"agree": 2, "disagree": 2, "too_close_to_tell": 2}}, "HSE06+rVV10 against r²SCAN+rVV10": {"on_each_member's_sign": {"agree": 4, "disagree": 0}, "on_each_pair's_order": {"agree": 3, "disagree": 1, "too_close_to_tell": 2}, "mean_difference": -0.0925, "mean_absolute_difference_as_percent_of_the_mean_size": 1.7, "mean_absolute_difference_in_changes_between_members_as_percent_of_their_mean_size": 95.7}, "rev-vdW-DF2 against r²SCAN+rVV10": {"on_each_member's_sign": {"agree": 4, "disagree": 0}, "on_each_pair's_order": {"agree": 4, "disagree": 0, "too_close_to_tell": 2}, "mean_difference": 0.45, "mean_absolute_difference_as_percent_of_the_mean_size": 8.4, "mean_absolute_difference_in_changes_between_members_as_percent_of_their_mean_size": 116.1}, "RPBE against r²SCAN+rVV10": {"on_each_member's_sign": {"agree": 4, "disagree": 0}, "on_each_pair's_order": {"agree": 5, "disagree": 0, "too_close_to_tell": 1}, "mean_difference": -0.31, "mean_absolute_difference_as_percent_of_the_mean_size": 5.8, "mean_absolute_difference_in_changes_between_members_as_percent_of_their_mean_size": 101.1}}}]}